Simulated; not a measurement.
{"formula": "AgNi2Se3", "space_group": "P-3m1", "property": "orbital make-up of the electronic states", "method": {"name": "r²SCAN, with Löwdin's projections of the states", "program": "our DFT code", "known_error": "In our tests on 61 crystals, our DFT code and VASP agreed within 0.05 eV on a centre and 1 point on a share nine times in ten, but another choice of orbitals often changes a share by 10 to 60% of itself, and typically moves a centre by 0.1 eV, or by 0.3 for an early metal's d and 0.7 for a metal's p."}, "notes": ["Our DFT code projects the states on free atoms' orbitals, made orthogonal by Löwdin's method, and our own script averages over energy, so counts and shares are approximate.", "A shell's centre is the mean energy of the middle 80% of its filled states, over all its element's atoms, and its marks are the means around their 10% and 90% points. Its count includes its share of the bonds, so a formally empty shell has one too.", "Energies are from the Fermi level, and states are counted down to −12 eV, or −17 for Se 4p. A shell may have gaps between its marks, so its centre is a mean and needn't be a level. Weight in a distant band can pull a mark far out, and the centre too.", "Densities of states are of both spins, and are converged to about 5%, except beside narrow peaks and in dips. Those at the Fermi level are averaged over about 0.1 eV, so beside a steep edge they take in its tail.", "The rest of the states lies in shells that aren't named, such as most elements' outer s, or in no orbital, as between the atoms. Most metals' empty p shells aren't projected on, so their neighbours' counts and shares take in part of that weight.", "These states are calculated without spin–orbit coupling, which would split Se 4p.", "The remaining notes are on the crystal's structure and ground state.", "r²SCAN puts Cu's and Ag's filled d levels too high, so such a compound's gap is typically 0.6 to 1.1 eV too narrow, and can close."], "structure": {"cell": {"a": 7.013, "c": 5.178}, "sites": [["Ag", "2d", "1/3", "2/3", 0.3479], ["Ni", "1a", 0, 0, 0], ["Ni", "3e", 0.5, 0, 0], ["Se", "6i", 0.1739, 0.8261, 0.7733]], "relaxed_in": "r²SCAN", "starting_structure": "a calculated one from the Alexandria database"}, "values": {"filled_shells": {"Ag 4d": {"electrons_per_atom": 9.9, "centre_eV": -3.83, "lower_mark_eV": -4.7, "upper_mark_eV": -2.7}, "Ni 3d": {"electrons_per_atom": 8.7, "centre_eV": -1.87, "lower_mark_eV": -3.9, "upper_mark_eV": -0.7}, "Se 4p": {"electrons_per_atom": 4.5, "centre_eV": -3.42, "lower_mark_eV": -5.7, "upper_mark_eV": -0.7}}, "states_at_the_fermi_level_per_eV_per_atom": 0.092, "mean_states_per_eV_per_atom_in_ranges_from_the_fermi_level": {"−1.5 to 0 eV": 1.18, "−0.3 to 0 eV": 0.2, "0 to 0.3 eV": 0.093, "0 to 1.5 eV": 0.32}, "shares_at_the_fermi_level_percent": {"Se 4p": 51, "Ni 3d": 36, "Ag 4d": 4, "the rest": 8}, "states_at_the_fermi_level_per_eV_per_atom_of_its_element": {"Ag 4d": 0.024, "Ni 3d": 0.099, "Se 4p": 0.094}}, "ground_state": {"method": "r²SCAN", "program": "our DFT code", "energy_above_hull_meV_per_atom": 27, "magnetic_order": "none"}, "notes_on_the_results": {"notes": ["Within 1.5 eV of the Fermi level the density of states, per eV and atom and averaged over about 0.1 eV, is highest (1.77) at −1.35 eV. It stays above half of that from −2.12 to −0.38 eV, which reaches beyond those 1.5 eV. Within 1.5 eV of the Fermi level it is lowest (0.063) at +0.05 eV."]}, "run_times": {"this_property": ["Our DFT code, r²SCAN single point with density of states (12 atoms, 252 k-points, 1,573-point k-mesh for the density of states): 27 s on 16 vCPUs (AMD EPYC)."]}}